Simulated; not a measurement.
{"series": "Lone atoms going under Ir(211)", "what_changes": "the guest", "about": "These values are gathered from the members' own records, and the series may have further members that aren't given here. A pair of members is compared in the methods that have both. The methods disagree on it if two put it in opposite orders, each by more than any stated margin, and it's otherwise too close to tell if one is within that margin. Signs are counted likewise. A percentage is null where the mean size is within the margin. Agreement between methods doesn't show that they're right.", "quantities": [{"quantity": "the shallow state's energy over that on the face, in eV", "methods_and_checks": ["Plane-wave PAW DFT in VASP 6.6.1, with its usual datasets at 450 eV. rev-vdW-DF2 made the structures, from the proposals of the learned potential PET-MAD. RPBE, BEEF-vdW and r²SCAN+rVV10 are single points on those, with all lengths scaled to each one's own lattice. The face is an ideal one, in a small cell with no other defect, and energies are electronic unless they say otherwise. The shallow zone is the first 2 to 3 Å under the face, and the deep one the next as many. The values are for one atom going under, while any others stay on the face. Our check against measurements, mostly quoted ones, had only lone atoms in pure metals, with no halogen and only two on a lattice site. It added the interstitials' zero-point energies. For the deepest H's energy against the enthalpy of solution in the bulk, in 14 cases (H), rev-vdW-DF2 was off by a mean 0.11 eV (24% of their mean size), and by 21% in the changes between them, which met our mark. The first figure is 42% in RPBE, 52% in BEEF-vdW and 23% in r²SCAN+rVV10. For the face's state against the deepest, beside the enthalpy of segregation, in 15 cases (C, S, Si and H), rev-vdW-DF2 was off by a mean 0.29 eV (23% of their mean size), and by 56% in the changes between them, which missed our mark. The first figure is 25% in RPBE, 25% in BEEF-vdW and 30% in r²SCAN+rVV10. Those on a lattice site were off by 0.70 eV (50%) and 0.75 eV (79%), against measurements that we had marked beforehand as weak. For the barriers against measured ones, most of which are of diffusion in the bulk and were set beside the inner hop's, in 15 cases (C, H, N and O), rev-vdW-DF2 was off by a mean 0.24 eV (18% of their mean size), and by 34% in the changes between them, which missed our mark. The first figure is 17% in RPBE, 19% in BEEF-vdW and 19% in r²SCAN+rVV10."], "members": [{"member": "H", "rev-vdW-DF2": 1.57, "RPBE": 1.51, "BEEF-vdW": 1.5, "r²SCAN+rVV10": 1.65}, {"member": "B", "rev-vdW-DF2": 1.12, "RPBE": 1.07, "BEEF-vdW": 1.03, "r²SCAN+rVV10": 1.27}, {"member": "C", "rev-vdW-DF2": 1.19, "RPBE": 1.14, "BEEF-vdW": 1.06, "r²SCAN+rVV10": 1.24}, {"member": "N", "rev-vdW-DF2": 2.25, "RPBE": 2.34, "BEEF-vdW": 2.19, "r²SCAN+rVV10": 2.34}, {"member": "O", "note": "The top before the shallow state may be too high, as another route couldn't be settled in DFT. The search hadn't ended after 130 DFT calculations.", "rev-vdW-DF2": 3.88, "RPBE": 4.05, "BEEF-vdW": 3.91, "r²SCAN+rVV10": 3.89}, {"member": "P", "note": "The shallow state has one of the film's atoms 1.4 Å off its site, so its energy includes that rearrangement. The shallow state isn't the lowest that was found. A structure with one of the film's atoms moved by over 1.5 Å lies 0.16 eV lower, in rev-vdW-DF2 on the structures' mesh, and such structures weren't sought for themselves. The deep state isn't the lowest that was found. A structure with one of the film's atoms moved by over 1.5 Å lies 1.15 eV lower, in rev-vdW-DF2 on the structures' mesh, and such structures weren't sought for themselves.", "rev-vdW-DF2": 2.76, "RPBE": 2.47, "BEEF-vdW": 2.56, "r²SCAN+rVV10": 2.65}, {"member": "S", "note": "The shallow state has one of the film's atoms 1.3 Å off its site, so its energy includes that rearrangement. The deep state isn't the lowest that was found. A structure with one of the film's atoms moved by over 1.5 Å lies 1.17 eV lower, in rev-vdW-DF2 on the structures' mesh, and such structures weren't sought for themselves.", "rev-vdW-DF2": 4.07, "RPBE": 3.99, "BEEF-vdW": 3.99, "r²SCAN+rVV10": 4.08}], "agreement": {"margin": 0.05, "all methods": {"on_each_member's_sign": {"agree": 7, "disagree": 0}, "on_each_pair's_order": {"agree": 19, "disagree": 1, "too_close_to_tell": 1}}, "RPBE against rev-vdW-DF2": {"on_each_member's_sign": {"agree": 7, "disagree": 0}, "on_each_pair's_order": {"agree": 20, "disagree": 1}, "mean_difference": -0.0386, "mean_absolute_difference_as_percent_of_the_mean_size": 4.7, "mean_absolute_difference_in_changes_between_members_as_percent_of_their_mean_size": 11.2}, "BEEF-vdW against rev-vdW-DF2": {"on_each_member's_sign": {"agree": 7, "disagree": 0}, "on_each_pair's_order": {"agree": 20, "disagree": 0, "too_close_to_tell": 1}, "mean_difference": -0.0857, "mean_absolute_difference_as_percent_of_the_mean_size": 3.9, "mean_absolute_difference_in_changes_between_members_as_percent_of_their_mean_size": 5.5}, "r²SCAN+rVV10 against rev-vdW-DF2": {"on_each_member's_sign": {"agree": 7, "disagree": 0}, "on_each_pair's_order": {"agree": 20, "disagree": 0, "too_close_to_tell": 1}, "mean_difference": 0.04, "mean_absolute_difference_as_percent_of_the_mean_size": 3.0, "mean_absolute_difference_in_changes_between_members_as_percent_of_their_mean_size": 6.5}}}, {"quantity": "the deep state's energy over that on the face, in eV", "methods_and_checks": ["Plane-wave PAW DFT in VASP 6.6.1, with its usual datasets at 450 eV. rev-vdW-DF2 made the structures, from the proposals of the learned potential PET-MAD. RPBE, BEEF-vdW and r²SCAN+rVV10 are single points on those, with all lengths scaled to each one's own lattice. The face is an ideal one, in a small cell with no other defect, and energies are electronic unless they say otherwise. The shallow zone is the first 2 to 3 Å under the face, and the deep one the next as many. The values are for one atom going under, while any others stay on the face. Our check against measurements, mostly quoted ones, had only lone atoms in pure metals, with no halogen and only two on a lattice site. It added the interstitials' zero-point energies. For the deepest H's energy against the enthalpy of solution in the bulk, in 14 cases (H), rev-vdW-DF2 was off by a mean 0.11 eV (24% of their mean size), and by 21% in the changes between them, which met our mark. The first figure is 42% in RPBE, 52% in BEEF-vdW and 23% in r²SCAN+rVV10. For the face's state against the deepest, beside the enthalpy of segregation, in 15 cases (C, S, Si and H), rev-vdW-DF2 was off by a mean 0.29 eV (23% of their mean size), and by 56% in the changes between them, which missed our mark. The first figure is 25% in RPBE, 25% in BEEF-vdW and 30% in r²SCAN+rVV10. Those on a lattice site were off by 0.70 eV (50%) and 0.75 eV (79%), against measurements that we had marked beforehand as weak. For the barriers against measured ones, most of which are of diffusion in the bulk and were set beside the inner hop's, in 15 cases (C, H, N and O), rev-vdW-DF2 was off by a mean 0.24 eV (18% of their mean size), and by 34% in the changes between them, which missed our mark. The first figure is 17% in RPBE, 19% in BEEF-vdW and 19% in r²SCAN+rVV10."], "members": [{"member": "H", "rev-vdW-DF2": 1.8, "RPBE": 1.74, "BEEF-vdW": 1.73, "r²SCAN+rVV10": 1.91}, {"member": "B", "rev-vdW-DF2": 1.88, "RPBE": 1.74, "BEEF-vdW": 1.64, "r²SCAN+rVV10": 2.09}, {"member": "C", "rev-vdW-DF2": 2.26, "RPBE": 2.27, "BEEF-vdW": 2.16, "r²SCAN+rVV10": 2.5}, {"member": "N", "rev-vdW-DF2": 3.28, "RPBE": 3.39, "BEEF-vdW": 3.26, "r²SCAN+rVV10": 3.42}, {"member": "O", "note": "The top before the shallow state may be too high, as another route couldn't be settled in DFT. The search hadn't ended after 130 DFT calculations.", "rev-vdW-DF2": 4.65, "RPBE": 4.77, "BEEF-vdW": 4.59, "r²SCAN+rVV10": 4.66}, {"member": "P", "note": "The shallow state has one of the film's atoms 1.4 Å off its site, so its energy includes that rearrangement. The shallow state isn't the lowest that was found. A structure with one of the film's atoms moved by over 1.5 Å lies 0.16 eV lower, in rev-vdW-DF2 on the structures' mesh, and such structures weren't sought for themselves. The deep state isn't the lowest that was found. A structure with one of the film's atoms moved by over 1.5 Å lies 1.15 eV lower, in rev-vdW-DF2 on the structures' mesh, and such structures weren't sought for themselves.", "rev-vdW-DF2": 5.6, "RPBE": 5.17, "BEEF-vdW": 5.07, "r²SCAN+rVV10": 5.79}, {"member": "S", "note": "The shallow state has one of the film's atoms 1.3 Å off its site, so its energy includes that rearrangement. The deep state isn't the lowest that was found. A structure with one of the film's atoms moved by over 1.5 Å lies 1.17 eV lower, in rev-vdW-DF2 on the structures' mesh, and such structures weren't sought for themselves.", "rev-vdW-DF2": 7.1, "RPBE": 6.89, "BEEF-vdW": 6.76, "r²SCAN+rVV10": 7.41}, {"member": "Cl", "note": "The deep state isn't the lowest that was found. A structure with one of the film's atoms moved by over 1.5 Å lies 3.29 eV lower, in rev-vdW-DF2 on the structures' mesh, and such structures weren't sought for themselves. The top before the deep state isn't on PET-MAD's lowest route, which gave none in DFT, so it may be too high. The search hadn't ended after 170 DFT calculations.", "rev-vdW-DF2": 10.74, "RPBE": 10.71, "BEEF-vdW": 10.61, "r²SCAN+rVV10": 11.31}], "agreement": {"margin": 0.05, "all methods": {"on_each_member's_sign": {"agree": 8, "disagree": 0}, "on_each_pair's_order": {"agree": 27, "disagree": 1}}, "RPBE against rev-vdW-DF2": {"on_each_member's_sign": {"agree": 8, "disagree": 0}, "on_each_pair's_order": {"agree": 27, "disagree": 0, "too_close_to_tell": 1}, "mean_difference": -0.0787, "mean_absolute_difference_as_percent_of_the_mean_size": 3.0, "mean_absolute_difference_in_changes_between_members_as_percent_of_their_mean_size": 5.9}, "BEEF-vdW against rev-vdW-DF2": {"on_each_member's_sign": {"agree": 8, "disagree": 0}, "on_each_pair's_order": {"agree": 27, "disagree": 1}, "mean_difference": -0.186, "mean_absolute_difference_as_percent_of_the_mean_size": 4.0, "mean_absolute_difference_in_changes_between_members_as_percent_of_their_mean_size": 5.5}, "r²SCAN+rVV10 against rev-vdW-DF2": {"on_each_member's_sign": {"agree": 8, "disagree": 0}, "on_each_pair's_order": {"agree": 28, "disagree": 0}, "mean_difference": 0.223, "mean_absolute_difference_as_percent_of_the_mean_size": 4.8, "mean_absolute_difference_in_changes_between_members_as_percent_of_their_mean_size": 5.2}}}, {"quantity": "the barrier from the shallow state to the deep state, in eV", "methods_and_checks": ["Plane-wave PAW DFT in VASP 6.6.1, with its usual datasets at 450 eV. rev-vdW-DF2 made the structures, from the proposals of the learned potential PET-MAD. RPBE, BEEF-vdW and r²SCAN+rVV10 are single points on those, with all lengths scaled to each one's own lattice. The face is an ideal one, in a small cell with no other defect, and energies are electronic unless they say otherwise. The shallow zone is the first 2 to 3 Å under the face, and the deep one the next as many. The values are for one atom going under, while any others stay on the face. Our check against measurements, mostly quoted ones, had only lone atoms in pure metals, with no halogen and only two on a lattice site. It added the interstitials' zero-point energies. For the deepest H's energy against the enthalpy of solution in the bulk, in 14 cases (H), rev-vdW-DF2 was off by a mean 0.11 eV (24% of their mean size), and by 21% in the changes between them, which met our mark. The first figure is 42% in RPBE, 52% in BEEF-vdW and 23% in r²SCAN+rVV10. For the face's state against the deepest, beside the enthalpy of segregation, in 15 cases (C, S, Si and H), rev-vdW-DF2 was off by a mean 0.29 eV (23% of their mean size), and by 56% in the changes between them, which missed our mark. The first figure is 25% in RPBE, 25% in BEEF-vdW and 30% in r²SCAN+rVV10. Those on a lattice site were off by 0.70 eV (50%) and 0.75 eV (79%), against measurements that we had marked beforehand as weak. For the barriers against measured ones, most of which are of diffusion in the bulk and were set beside the inner hop's, in 15 cases (C, H, N and O), rev-vdW-DF2 was off by a mean 0.24 eV (18% of their mean size), and by 34% in the changes between them, which missed our mark. The first figure is 17% in RPBE, 19% in BEEF-vdW and 19% in r²SCAN+rVV10."], "members": [{"member": "H", "rev-vdW-DF2": 0.59, "RPBE": 0.57, "BEEF-vdW": 0.57, "r²SCAN+rVV10": 0.61}, {"member": "B", "rev-vdW-DF2": 2.48, "RPBE": 2.27, "BEEF-vdW": 2.35, "r²SCAN+rVV10": 2.5}, {"member": "C", "rev-vdW-DF2": 2.57, "RPBE": 2.53, "BEEF-vdW": 2.51, "r²SCAN+rVV10": 2.74}, {"member": "N", "rev-vdW-DF2": 2.73, "RPBE": 2.69, "BEEF-vdW": 2.68, "r²SCAN+rVV10": 2.93}], "agreement": {"margin": 0.05, "all methods": {"on_each_member's_sign": {"agree": 4, "disagree": 0}, "on_each_pair's_order": {"agree": 6, "disagree": 0}}, "RPBE against rev-vdW-DF2": {"on_each_member's_sign": {"agree": 4, "disagree": 0}, "on_each_pair's_order": {"agree": 6, "disagree": 0}, "mean_difference": -0.0775, "mean_absolute_difference_as_percent_of_the_mean_size": 3.7, "mean_absolute_difference_in_changes_between_members_as_percent_of_their_mean_size": 8.8}, "BEEF-vdW against rev-vdW-DF2": {"on_each_member's_sign": {"agree": 4, "disagree": 0}, "on_each_pair's_order": {"agree": 6, "disagree": 0}, "mean_difference": -0.065, "mean_absolute_difference_as_percent_of_the_mean_size": 3.1, "mean_absolute_difference_in_changes_between_members_as_percent_of_their_mean_size": 5.2}, "r²SCAN+rVV10 against rev-vdW-DF2": {"on_each_member's_sign": {"agree": 4, "disagree": 0}, "on_each_pair's_order": {"agree": 6, "disagree": 0}, "mean_difference": 0.103, "mean_absolute_difference_as_percent_of_the_mean_size": 4.9, "mean_absolute_difference_in_changes_between_members_as_percent_of_their_mean_size": 10.6}}}, {"quantity": "the barrier from the face to the shallow state, in eV", "methods_and_checks": ["Plane-wave PAW DFT in VASP 6.6.1, with its usual datasets at 450 eV. rev-vdW-DF2 made the structures, from the proposals of the learned potential PET-MAD. RPBE, BEEF-vdW and r²SCAN+rVV10 are single points on those, with all lengths scaled to each one's own lattice. The face is an ideal one, in a small cell with no other defect, and energies are electronic unless they say otherwise. The shallow zone is the first 2 to 3 Å under the face, and the deep one the next as many. The values are for one atom going under, while any others stay on the face. Our check against measurements, mostly quoted ones, had only lone atoms in pure metals, with no halogen and only two on a lattice site. It added the interstitials' zero-point energies. For the deepest H's energy against the enthalpy of solution in the bulk, in 14 cases (H), rev-vdW-DF2 was off by a mean 0.11 eV (24% of their mean size), and by 21% in the changes between them, which met our mark. The first figure is 42% in RPBE, 52% in BEEF-vdW and 23% in r²SCAN+rVV10. For the face's state against the deepest, beside the enthalpy of segregation, in 15 cases (C, S, Si and H), rev-vdW-DF2 was off by a mean 0.29 eV (23% of their mean size), and by 56% in the changes between them, which missed our mark. The first figure is 25% in RPBE, 25% in BEEF-vdW and 30% in r²SCAN+rVV10. Those on a lattice site were off by 0.70 eV (50%) and 0.75 eV (79%), against measurements that we had marked beforehand as weak. For the barriers against measured ones, most of which are of diffusion in the bulk and were set beside the inner hop's, in 15 cases (C, H, N and O), rev-vdW-DF2 was off by a mean 0.24 eV (18% of their mean size), and by 34% in the changes between them, which missed our mark. The first figure is 17% in RPBE, 19% in BEEF-vdW and 19% in r²SCAN+rVV10."], "members": [{"member": "B", "rev-vdW-DF2": 1.75, "RPBE": 1.63, "BEEF-vdW": 1.65, "r²SCAN+rVV10": 1.84}, {"member": "C", "rev-vdW-DF2": 1.23, "RPBE": 1.19, "BEEF-vdW": 1.12, "r²SCAN+rVV10": 1.29}, {"member": "N", "rev-vdW-DF2": 2.39, "RPBE": 2.47, "BEEF-vdW": 2.32, "r²SCAN+rVV10": 2.5}, {"member": "O", "note": "The top before the shallow state may be too high, as another route couldn't be settled in DFT. The search hadn't ended after 130 DFT calculations.", "rev-vdW-DF2": 4.37, "RPBE": 4.5, "BEEF-vdW": 4.33, "r²SCAN+rVV10": 4.49}, {"member": "P", "note": "The shallow state has one of the film's atoms 1.4 Å off its site, so its energy includes that rearrangement. The shallow state isn't the lowest that was found. A structure with one of the film's atoms moved by over 1.5 Å lies 0.16 eV lower, in rev-vdW-DF2 on the structures' mesh, and such structures weren't sought for themselves. The deep state isn't the lowest that was found. A structure with one of the film's atoms moved by over 1.5 Å lies 1.15 eV lower, in rev-vdW-DF2 on the structures' mesh, and such structures weren't sought for themselves.", "rev-vdW-DF2": 2.87, "RPBE": 2.62, "BEEF-vdW": 2.65, "r²SCAN+rVV10": 2.86}, {"member": "S", "note": "The shallow state has one of the film's atoms 1.3 Å off its site, so its energy includes that rearrangement. The deep state isn't the lowest that was found. A structure with one of the film's atoms moved by over 1.5 Å lies 1.17 eV lower, in rev-vdW-DF2 on the structures' mesh, and such structures weren't sought for themselves.", "rev-vdW-DF2": 4.18, "RPBE": 4.14, "BEEF-vdW": 4.11, "r²SCAN+rVV10": 4.3}], "agreement": {"margin": 0.05, "all methods": {"on_each_member's_sign": {"agree": 6, "disagree": 0}, "on_each_pair's_order": {"agree": 15, "disagree": 0}}, "RPBE against rev-vdW-DF2": {"on_each_member's_sign": {"agree": 6, "disagree": 0}, "on_each_pair's_order": {"agree": 15, "disagree": 0}, "mean_difference": -0.04, "mean_absolute_difference_as_percent_of_the_mean_size": 3.9, "mean_absolute_difference_in_changes_between_members_as_percent_of_their_mean_size": 10.7}, "BEEF-vdW against rev-vdW-DF2": {"on_each_member's_sign": {"agree": 6, "disagree": 0}, "on_each_pair's_order": {"agree": 15, "disagree": 0}, "mean_difference": -0.102, "mean_absolute_difference_as_percent_of_the_mean_size": 3.6, "mean_absolute_difference_in_changes_between_members_as_percent_of_their_mean_size": 4.5}, "r²SCAN+rVV10 against rev-vdW-DF2": {"on_each_member's_sign": {"agree": 6, "disagree": 0}, "on_each_pair's_order": {"agree": 15, "disagree": 0}, "mean_difference": 0.0817, "mean_absolute_difference_as_percent_of_the_mean_size": 3.0, "mean_absolute_difference_in_changes_between_members_as_percent_of_their_mean_size": 3.6}}}]}